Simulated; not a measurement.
{"formula": "NbS2", "space_group": "P-6m2", "property": "a calculation that gave no result", "of": {"calculation": "a fit to the energies of spin orders", "settings": {"transition": "Néel"}}, "method": {"name": "a fit to the energies of spin orders, for the crystal as relaxed in r²SCAN+rVV10", "program": "The DFT code for the ground state"}, "notes": ["The remaining notes are on the crystal's structure and ground state.", "r²SCAN+rVV10 can choose the wrong magnetic order, or give one to a crystal that really has none."], "caution": "The crystal's structure or ground state is in some doubt; see the notes after the results.", "structure": {"cell": {"a": 3.339, "c": 6.683}, "sites": [["Nb", "1a", 0, 0, 0], ["S", "2h", "1/3", "2/3", 0.2334]], "relaxed_in": "r²SCAN+rVV10", "starting_structure": "a calculated one from the Alexandria database"}, "ground_state": {"method": "r²SCAN+rVV10", "program": "dft", "energy_above_hull_meV_per_atom": 28, "magnetic_order": "antiferromagnetic", "kind_of_order_is_decided_in_this_method": false}, "notes_on_the_results": {"notes": ["Like atoms have unlike moments in this crystal, so its orders don't differ by their spins' directions alone.", "The remaining notes are on the crystal's structure and ground state.", "The crystal lies 28 meV per atom above another structure of this formula, one from the Materials Project in space group P6_3/mmc.", "The magnetic order is undecided, since the lowest states are too close to rank with confidence.", "In its magnetic order, a distortion shifts atoms by up to 0.01 Å, which is averaged out in the structure that is given.", "Calculated moments can open a gap as narrow as this crystal's in one that is really a metal, as r²SCAN's do in TaSe₂, though a real gap may also be wider."]}}